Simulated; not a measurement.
{"formula": "C14H14CoO7", "space_group": "C2/c", "property": "refractive index and optical absorption", "method": {"name": "r²SCAN+rVV10 by independent particles, moved to HSE06's gap, without excitons, local fields, phonons or spin–orbit coupling", "program": "dft", "known_error": "We have no test on magnets, and in our tests on 54 other crystals with direct gaps over 1.2 eV, it missed the refractive index measured below the gap by 3% on average."}, "notes": ["The onsets share the error of HSE06's gap. In our tests on 44 magnetic insulators of 3d metals, HSE06 missed the measured gap, mostly an edge of absorption, by 0.7 eV on average, and was usually too wide.", "The remaining notes are on the crystal's structure and ground state.", "Without a U, the gap in r²SCAN+rVV10 of a compound with moments on an open d shell can be several times too narrow.", "r²SCAN+rVV10 can choose the wrong magnetic order, or give one to a crystal that really has none."], "caution": "Some of these results are doubtful; see the notes after them.", "values": {"refractive_index_at_long_wavelengths": 1.73, "electronic_permittivity": 2.99, "refractive_index_at_589_nm": 1.76, "refractive_index_at_589_nm_by_polarisation": {"nearly perpendicular to the bc plane": 1.53, "at 5° from c": 1.77, "along b": 1.96}, "birefringence_at_long_wavelengths": 0.386, "birefringence_at_589_nm": 0.43, "abbe_number": 30, "onset_of_direct_absorption_at_1_per_μm_eV": 3.98, "onset_above_band_gap_eV": 0.34, "onset_of_direct_absorption_at_10_per_μm_eV": 5.06, "direct_absorption_at_589_nm_per_μm": 0, "efficiency_of_an_ideal_solar_cell_0.5_μm_thick_by_direct_absorption_percent": 0.2}, "structure": {"cell": {"a": 6.744, "b": 31.687, "c": 6.09, "beta": 96.06}, "sites": [["Co", "4a", 0, 0, 0], ["H", "8f", 0.0326, 0.4387, 0.3806], ["H", "8f", 0.097, 0.2091, 0.0975], ["H", "8f", 0.0881, 0.1311, 0.0974], ["H", "8f", 0.1053, 0.2673, 0.4293], ["H", "8f", 0.1146, 0.3451, 0.4356], ["H", "8f", 0.1772, 0.4911, 0.2188], ["H", "8f", 0.2201, 0.4588, 0.7001], ["C", "4e", 0, 0.6029, 0.25], ["C", "4e", 0, 0.65, 0.25], ["C", "4e", 0, 0.7386, 0.25], ["C", "4e", 0, 0.7851, 0.25], ["C", "4e", 0, 0.8736, 0.25], ["C", "4e", 0, 0.9204, 0.25], ["C", "8f", 0.0493, 0.1486, 0.9462], ["C", "8f", 0.051, 0.1923, 0.9456], ["C", "8f", 0.0579, 0.2841, 0.5698], ["C", "8f", 0.0627, 0.3278, 0.5721], ["O", "4e", 0, 0.4569, 0.25], ["O", "8f", 0.0227, 0.0612, 0.9354], ["O", "8f", 0.1052, 0.4158, 0.6198], ["O", "8f", 0.2149, 0.0126, 0.2804]], "relaxed_in": "r²SCAN+rVV10", "starting_structure": "a measured one from the Crystallography Open Database"}, "ground_state": {"method": "r²SCAN+rVV10", "program": "dft", "energy_above_hull_meV_per_atom": 128, "magnetic_order": "antiferromagnetic"}, "notes_on_the_results": {"notes": ["Every transition is moved up by 2.31 eV, which makes the least direct gap 3.76 eV, as in HSE06. The band gap in HSE06 is 3.64 eV, and without phonons nothing is absorbed between the two.", "The transition across r²SCAN+rVV10's least direct gap is forbidden or nearly so: its Kane energy 2|p|²/m is under 0.01 eV. The first transition at that point whose mean Kane energy is 1 eV or more lies 2.04 eV higher.", "Some polarisation reaches 1 per μm at 3.78 eV, and at 5.64 eV all of them do, a spread of 1.85 eV. The first polarisation lies nearly perpendicular to the ab plane and the last nearly perpendicular to the bc plane, 89° apart. In between, the strongest absorption falls back to 1.2 per μm, at 4.94 eV.", "Up to 11 eV, the mean ε₂, smoothed by 0.1 eV, has peaks of 0.81 at 5.1 eV, 5.6 at 5.8 eV, 4.0 at 7.7 eV and 1.4 at 9.8 eV.", "The shift exceeds the gap that it corrects, so the strength of the absorption near the edge is uncertain. Where that absorption is strong, the index is uncertain too, even at long wavelengths. In a magnet one shift for all transitions is crude, and those within an ion's own shell, which colour many such crystals, are missing. Its magnetic order, with its orbitals, has less symmetry than the given structure, and so adds to any difference between polarisations. Domains, or warmth, would average that part out. Local fields would lower the index and the absorption most for light polarised perpendicular to its chains.", "The remaining notes are on the crystal's structure and ground state.", "In its magnetic order, a distortion strains the crystal by up to 0.3% and shifts atoms by up to 0.02 Å, which is averaged out in the structure that is given."]}, "run_times": {"this_property": ["HSE06 single point with band energies (144 atoms, 4 k-points, bands at 3 k-points, spin-polarised): 3.2 min on 32 vCPUs (AMD EPYC).", "r²SCAN+rVV10 single point with independent-particle optics (144 atoms, 36 k-points, 18-point k-mesh for the optics, 604 bands, k·p interpolation between the k-points, spin-polarised): 7.2 min on 16 vCPUs (AMD EPYC).", "r²SCAN+rVV10 single point with independent-particle optics, with its SCF unconverged (144 atoms, 36 k-points, 1 k-point for the optics, 188 empty bands, spin-polarised): 31 min on 16 vCPUs (AMD EPYC).", "r²SCAN+rVV10 single point with independent-particle optics (144 atoms, 36 k-points, 1 k-point for the optics, 188 empty bands, spin-polarised): 30 min on 32 vCPUs (Intel Xeon).", "Together these used 28 vCPU-hours."]}}